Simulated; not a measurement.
{"formula": "Ag2CdSiTe2Se2", "space_group": "Fmm2", "property": "relaxed structure and formation energy", "method": {"name": "r²SCAN+rVV10", "program": "dft", "known_error": "On compounds with a large volume per atom in our tests, it missed measured formation enthalpies by 0.06 eV per atom and volumes by 1.7% on average. Its competing phases and elements may have used one too. Put on one zero, their energies agreed within 0.13 meV per atom in nine of ten, but about one magnetic run in fifty ended in another state."}, "notes": ["A learned potential took the relaxation's first steps, and DFT finished it. No distortion of lower symmetry was looked for, except any that an order of spins or orbitals brings, so the crystal may be unstable against one.", "The values with spin–orbit coupling rest on a further run, with no atom moved. All the others leave it out.", "The hull is built from a list of measured and predicted phases of these elements, in the same method. Most of those were relaxed by a learned potential and then loosely by DFT, which in a few left the potential's cell as it was.", "In our tests the cohesive energies of 22 transition metals missed by 0.4 eV per atom on average, and a compound carries its elements' errors in proportion.", "The formation energy is relative to fcc Ag, hcp Cd, diamond Si, trigonal Te and trigonal Se.", "Our list of phases has no other structure of this formula, so none was compared.", "r²SCAN+rVV10 puts Cu's and Ag's filled d levels too high, so such a compound's gap is typically 0.6 to 1.1 eV too narrow, and can close."], "caution": "Some of these results are doubtful; see the notes after them.", "values": {"formation_energy_eV_per_atom": -0.278, "energy_above_hull_meV_per_atom": 70, "cohesive_energy_eV_per_atom": 3.14, "band_gap_eV": 0.43, "gap_is_direct": false, "least_direct_gap_eV": 0.55, "density_g_per_cm3": 5.69, "volume_Å3_per_atom": 28.06, "magnetic_order": "none", "formation_energy_with_spin_orbit_eV_per_atom": -0.273, "band_gap_with_spin_orbit_eV": 0.41, "least_direct_gap_with_spin_orbit_eV": 0.48, "dimensions_of_bonding": 3, "is_polar": true, "nearest_neighbours_Å": {"Si–Se": 2.3, "Si–Te": 2.51, "Ag–Se": 2.62, "Cd–Se": 2.74}, "neighbours": {"Ag": "2 Se at 2.62 Å and 2 Te at 2.76 Å [AgSe₂Te₂ tetrahedron, angles 100 to 114°]", "Cd": "2 Se at 2.74 Å and 2 Te at 2.82 Å [CdSe₂Te₂ tetrahedron, angles 106 to 119°]", "Si": "2 Se at 2.30 Å and 2 Te at 2.51 Å [SiSe₂Te₂ tetrahedron, angles 104 to 111°]", "Te": "1 Si at 2.51 Å, 2 Ag at 2.76 Å and 1 Cd at 2.82 Å", "Se": "1 Si at 2.30 Å, 2 Ag at 2.62 Å and 1 Cd at 2.74 Å"}, "lowest_mixture_of_other_formulas": [{"formula": "Ag2Te", "space_group": "P2_1/c", "share_of_atoms": 0.375, "formation_energy_eV_per_atom": -0.081, "structure_is_from": "the Materials Project"}, {"formula": "SiSe2", "space_group": "P2_1/c", "share_of_atoms": 0.375, "formation_energy_eV_per_atom": -0.504, "structure_is_by_analogy": true}, {"formula": "CdTe", "space_group": "F-43m", "share_of_atoms": 0.25, "formation_energy_eV_per_atom": -0.517, "structure_is_from": "the Materials Project"}], "energy_above_that_mixture_meV_per_atom": 70}, "structure": {"cell": {"a": 8.439, "b": 8.712, "c": 12.215}, "sites": [["Ag", "8b", 0.25, 0.25, 0], ["Cd", "4a", 0, 0, 0.2311], ["Si", "4a", 0, 0, 0.7289], ["Te", "8c", 0, 0.2275, 0.8553], ["Se", "8d", 0.2205, 0, 0.6175]], "relaxed_in": "r²SCAN+rVV10", "before_relaxation": {"source": "a calculated one from the Open Quantum Materials Database", "space_group": "Fmm2", "cell": {"a": 8.605, "b": 8.823, "c": 12.345}, "sites": [["Ag", "8b", 0.25, 0.25, 0], ["Cd", "4a", 0, 0, 0.2324], ["Si", "4a", 0, 0, 0.7303], ["Te", "8c", 0, 0.2273, 0.8575], ["Se", "8d", 0.2198, 0, 0.6189]]}}, "notes_on_the_results": {"notes": ["With a gap as narrow as this crystal's, r²SCAN+rVV10 can put the wrong valley lowest, as it does in Ge.", "Through its 2 Te and 2 Se, Ag shares corners with 4 Ag (Ag–Te/Se–Ag 100 to 112°), 4 Cd and 4 Si. Through its 2 Te and 2 Se, Cd shares corners with 8 Ag and 4 Si. Through its 2 Te and 2 Se, Si shares corners with 8 Ag and 4 Cd.", "The SiSe₂ in the mixture lies 15 meV per atom below a measured form, which is in space group Ibam (COD 2107125).", "No moments survive from a start with parallel spins.", "The band gap is indirect, from the zone-boundary point k = (1, 0, 0) to Γ. The least direct gap lies at Γ. Here k is in the reciprocal axes of the conventional cell."]}, "run_times": {"relaxation_and_ground_state": ["The learned potential PET-MAD, first guess at the structure, which DFT may not use (8 atoms): 19 s on 4 vCPUs (AMD EPYC).", "r²SCAN+rVV10 single point, 4 runs (8 atoms): from 12 s (45 k-points, spin-polarised) to 20 s (6×6×6 k-mesh) on 4 vCPUs (AMD EPYC), summing to 69 s.", "r²SCAN+rVV10 relaxation (8 atoms, 75 k-points, 7 steps): 23 s on 4 vCPUs (AMD EPYC).", "r²SCAN+rVV10 single point with band energies (8 atoms, 96 k-points, bands at 115 k-points): 13 s on 16 vCPUs (AMD EPYC).", "r²SCAN+rVV10 single point with band energies (8 atoms, 96 k-points, bands at 8 k-points): 24 s on 4 vCPUs (AMD EPYC).", "r²SCAN+rVV10+SOC single point with band energies (8 atoms, 4×4×4 k-mesh, bands at 8 k-points): 16 s on 16 vCPUs (AMD EPYC).", "Together these used 17 vCPU-minutes."]}}